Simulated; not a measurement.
{"formula": "NiPdZn2", "space_group": "P4/mmm", "property": "plasma frequency and Fermi velocity", "method": {"name": "r²SCAN", "program": "The DFT code and BoltzTraP2 26.3.1", "known_error": "In our tests on 28 metals, its plasma frequencies missed the measured ones by 13% in the median and were mostly too high, most of all in the magnets Fe and FeSn, at 1.7 and 2.6 times the measured."}, "notes": ["BoltzTraP2 interpolated the bands from 360 irreducible k-points. The sums over the Fermi surface are at 300 K, without spin–orbit coupling. The plasma frequency is Drude's, unscreened. All electrons are taken to have one mean free path λ, which isn't calculated. Correlations that make electrons heavier are left out."], "structure": {"cell": {"a": 2.819, "c": 6.42}, "sites": [["Ni", "1a", 0, 0, 0], ["Pd", "1b", 0, 0, 0.5], ["Zn", "2h", 0.5, 0.5, 0.2318]], "relaxed_in": "r²SCAN", "starting_structure": "a calculated one from the Alexandria database"}, "values": {"plasma_frequency_eV": 6.71, "rms_fermi_velocity_1e5_m_per_s": 8.69, "resistivity_times_mean_free_path_1e-16_ohm_m2": 10.2, "lowest_plasma_frequency_eV": 5.93, "highest_plasma_frequency_eV": 8.04, "resistivity_times_mean_free_path_along_best_axis_1e-16_ohm_m2": 7.68, "resistivity_times_mean_free_path_along_worst_axis_1e-16_ohm_m2": 12.3}, "ground_state": {"method": "r²SCAN", "program": "dft", "energy_above_hull_meV_per_atom": 21, "magnetic_order": "none"}, "notes_on_the_results": {"notes": ["The plasma frequency is 5.93 eV in the ab plane and 8.04 along c, with a root mean square of 6.71. On their own k-mesh, these sums have 0.29 states per eV and atom at the Fermi level.", "The resistivity times λ is 12.3 × 10⁻¹⁶ Ω m² in the ab plane and 7.68 along c, with a harmonic mean of 10.2."]}, "run_times": {"this_property": ["r²SCAN single point with band energies, 3 runs (4 atoms, 800 k-points): from 7 s (bands at 360 k-points) to 13 s (bands at 320 k-points) on 4 vCPUs (AMD EPYC), summing to 30 s.", "BoltzTraP2, band interpolation and Boltzmann transport, 2 runs (4 atoms, 4 bands): 9 s (135 irreducible k-points) and 11 s (360 irreducible k-points) on 4 vCPUs (AMD EPYC).", "Together these used 3.3 vCPU-minutes."]}}